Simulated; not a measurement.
{"material": "P6/mmm ScB₂(10-11) on Pnma GeSe(100)", "family": "metals on semiconductors and insulators", "design": {"substrate": "GeSe", "film": "ScB2", "fit": 1}, "method": "One abrupt interface between two stoichiometric slabs in vacuum, at 0 K, with the film strained to the substrate. Indices are on the axes of each space group's standard setting. Each crystal was relaxed beforehand in r²SCAN+rVV10 in VASP. The learned potential PET-MAD ranked its faces and endings, and with D3 chose the arrangement, and but for magnetic metals and some other magnets set the film's thinning and inner displacements and each slab's far face, which DFT holds as they are. r²SCAN+rVV10 in our DFT code (PAW, 480 eV, dipole correction) relaxed up to 6 Å on each side of the interface, and the same atoms of each slab alone, for up to three pairs of endings. The values are those of the pair with the highest work of separation less the cost of its two cuts, which is the potential's less what the bare slabs gain in DFT. Band edges are those of the unstrained bulk crystals in HSE06, plus any spin–orbit shift from r²SCAN in VASP, lined up by the atoms' potentials in each slab's middle, and followed to the interface along any field there.", "check_against_measurements": {"summary": "The barriers were compared with published measurements on 249 pairs, whatever face was measured and with a pair's two barriers related by its measured gap, and were 0.45 eV off for electrons and 0.53 for holes (root mean square), with the largest misses on wide gaps. Their differences between two substrates under one metal beat predicting none, though for electrons only narrowly without the gaps of over 5 eV, but those between two metals on one substrate didn't: they were 0.44 eV off against 0.38, though 70% of those measured at 0.2 eV or more had the right sign. The works were compared with those of 62 pairs, mostly from liquid drops on ceramics or glass and then raised by 28% (the median by which the solid metals' calculated surface energies exceed their liquids' measured surface tensions), and were 0.76 J/m² too high on average, most of all on nitrides, SiC and diamond, and their differences were worse than predicting none (1.04 against 0.54 J/m²). The dipole is unchecked. Where two metals' barriers were calculated to differ by 0.65 eV or more, the measured difference was typically a third of that, so a ranking of metals is the calculation's, and may not hold in real contacts. The 25 electron barriers that were calculated at 0.6 eV or less, with 1.5 eV or more for holes, were 0.5 eV too low on average. About a fifth of the library was added after this comparison: most of its magnets, ordered alloys and semimetals, every crystal of over 24 atoms, and those with Pr, Nd or a noble gas. Eleven electron barriers with those metals, seven of them Cr's, were then 0.77 eV off, or 0.43 without Cr on BN, which was 2.2 eV too low. Three more were stopped unfinished.", "properties": {"electron barrier": {"bar": "missed, with an error in a change of substrate of 0.63 eV, against a bar of 0.40 and 1.31 for predicting no change", "least_change_taken_as_resolved": "0.65 eV"}, "hole barrier": {"bar": "missed, with an error in a change of substrate of 0.80 eV, against a bar of 0.40 and 1.71 for predicting no change", "least_change_taken_as_resolved": "0.8 eV"}}, "failed": {"a barrier's change between two metals on one substrate": "an error of 0.44 eV, against a bar of 0.40 and 0.38 for predicting no change", "work of separation": "an error in a change of 1.04 J/m², against a bar of 0.45 and 0.54 for predicting no change"}}, "known_limit": "Against measurements of liquid metals on crystals with a gap, this method's works of separation did worse than predicting no change. They are those of ideal, clean faces, and can be many times the measured ones, above all on diamond, SiC and nitrides.", "warnings": ["Nothing tests how far the two crystals would react in time, or whether this interface could be grown. Other faces, endings or oxygen contents can give very different values."], "caution": "Some of these results are doubtful; see the notes after them.", "substrate": {"formula": "GeSe", "space_group": "Pnma", "lattice_lengths_A": [10.904, 3.785, 4.571], "face": "(100)", "cells_in_the_ending": 1, "outer_planes_before_relaxing": "GeSe, GeSe at 2.6 Å", "on_the_relaxed_bare_face": "each element's outermost atom lies at a depth of 0.0 Å for Ge and 0.2 Å for Se", "hse06_gap_eV": 1.33, "r2scan_rvv10_gap_without_spin_orbit_coupling_eV": 1.04, "spin_orbit_coupling_included": true, "bare_ionisation_energy_eV": 4.97, "bare_electron_affinity_eV": 3.64}, "film": {"formula": "ScB2", "space_group": "P6/mmm", "lattice_lengths_A": [3.143, 3.143, 3.53], "face": "(10-11)", "cells_in_the_ending": 1, "outer_planes_before_relaxing": "B, Sc at 0.4 Å, B at 0.7 Å, B at 2.2 Å", "on_the_relaxed_bare_face": "each element's outermost atom lies at a depth of 0.0 Å for B and 0.1 Å for Sc", "note": "The lattice lengths are the unstrained crystal's, and the bare levels the strained film's.", "bare_work_function_eV": 3.82}, "fit": "5 cells of ScB₂(10-11) on 4 of GeSe(100), with [4-51-3] along [021], in 69.2 Å² and 170 atoms; the film is strained by +1.4% and −2.5% in the plane and +0.3% along its normal", "values": {"electron_barrier_eV": 0.4, "hole_barrier_eV": 0.94, "work_of_separation_J_per_m2": 1.55, "shortest_distance_across_A": 2.05, "interface_dipole_eV": -0.21}, "standard_errors": {}, "definitions": {"electron_barrier_eV": "The substrate's conduction edge less the Fermi level.", "hole_barrier_eV": "The Fermi level less the substrate's valence edge.", "work_of_separation_J_per_m2": "The energy to part the interface into two relaxed slabs, with the film still strained.", "shortest_distance_across_A": "The shortest distance between an atom of the substrate and one of the film.", "interface_dipole_eV": "How far joining raises the film's levels against the substrate's, from where a common vacuum level puts them."}, "search": ["the learned potential PET-MAD, with D3's dispersion, relaxed 32 placings, and has a work of separation of 1.79 J/m² for this one", "GeSe ends, before relaxing and in one cell of its face, in GeSe, GeSe at 2.6 Å", "ScB₂ ends, before relaxing and in one cell of its face, in B, Sc at 0.4 Å, B at 0.7 Å, B at 2.2 Å"], "other_endings": [], "bonding": "shortest distance across 2.05 Å (B–Se, the film's atom first); contacts within 1.17 times their covalent radii and 0.7 Å of both atoms' shortest: B–Se 2.9 per nm² at 2.05 Å, B–Ge 4.3 per nm² at 2.07–2.16 Å, Sc–Se 7.2 per nm² at 2.66–3.23 Å, Sc–Ge 1.4 per nm² at 3.27 Å", "structure": {"cell_A": [[7.571, 4.571, 0.0], [-7.571, 4.571, 0.0], [0.0, 0.0, 51.84]], "symbols": "Ge Se Se Ge Ge Se Se Ge Ge Se Se Ge Ge Se Se Ge Ge Se Se Ge Ge Se Se Ge Ge Se Se Ge Ge Se Se Ge Ge Se Se Ge Ge Se Se Ge Ge Se Se Ge Ge Se Se Ge Ge Se Se Ge Ge Se Se Ge Ge Se Se Ge Ge Se Se Ge Ge Se Se Ge Ge Se Se Ge Ge Se Se Ge Ge Se Se Ge B Sc B B Sc B B Sc B B Sc B B Sc B B Sc B B Sc B B Sc B B Sc B B Sc B B Sc B B Sc B B Sc B B Sc B B Sc B B Sc B B Sc B B Sc B B Sc B B Sc B B Sc B B Sc B B Sc B B Sc B B Sc B B Sc B B Sc B B Sc B B Sc B B Sc B", "substrate_atoms": 80, "positions_from_the_learned_potential_A": [[-0.95, 7.39, 6.72], [4.73, 4.54, 6.93], [-0.95, 6.83, 9.19], [-2.84, 5.12, 9.4], [6.62, 4.04, 12.23], [-2.84, 6.91, 12.5], [-0.95, 4.62, 14.73], [-2.84, 6.33, 15.0], [-0.95, 7.39, 17.68], [4.73, 4.52, 17.95], [-0.95, 6.81, 20.18], [-2.84, 5.1, 20.45], [6.62, 4.04, 23.14], [-2.84, 6.91, 23.4], [-0.95, 4.62, 25.63], [-2.84, 6.33, 25.9], [-1.08, 7.73, 28.72], [4.65, 4.78, 28.91], [-0.8, 7.61, 31.47], [-4.66, 5.08, 32.0], [2.83, 2.82, 6.72], [0.94, 4.54, 6.93], [2.84, 2.26, 9.19], [-6.63, 5.12, 9.4], [2.84, 4.04, 12.23], [0.95, 2.34, 12.5], [-4.73, 4.62, 14.73], [0.95, 1.75, 15.0], [2.84, 2.82, 17.68], [0.95, 4.52, 17.95], [2.84, 2.23, 20.18], [-6.62, 5.1, 20.45], [2.84, 4.04, 23.14], [0.95, 2.34, 23.4], [-4.73, 4.62, 25.63], [0.95, 1.75, 25.9], [2.84, 3.3, 28.09], [0.97, 4.66, 28.93], [3.09, 3.41, 32.22], [0.45, 0.68, 31.19], [2.83, 7.39, 6.72], [-6.63, 4.54, 6.93], [2.84, 6.83, 9.19], [0.94, 5.12, 9.4], [-4.73, 4.04, 12.23], [0.95, 6.91, 12.5], [2.84, 4.62, 14.73], [0.95, 6.33, 15.0], [2.84, 7.39, 17.68], [-6.62, 4.52, 17.95], [2.84, 6.81, 20.18], [0.95, 5.1, 20.45], [-4.73, 4.04, 23.14], [0.95, 6.91, 23.4], [2.84, 4.62, 25.63], [0.95, 6.33, 25.9], [-4.53, 3.08, 28.73], [-6.65, 4.82, 28.86], [3.11, 7.16, 31.31], [1.0, 5.83, 31.94], [-0.95, 2.82, 6.72], [-2.84, 4.54, 6.93], [-0.95, 2.26, 9.19], [4.73, 5.12, 9.4], [-0.95, 4.04, 12.23], [-2.84, 2.34, 12.5], [6.62, 4.62, 14.73], [-2.84, 1.75, 15.0], [-0.95, 2.82, 17.68], [-2.84, 4.52, 17.95], [-0.95, 2.23, 20.18], [4.73, 5.1, 20.45], [-0.95, 4.04, 23.14], [-2.84, 2.34, 23.4], [6.62, 4.62, 25.63], [-2.84, 1.75, 25.9], [-0.93, 3.31, 28.08], [-2.72, 4.75, 28.96], [-1.3, 4.07, 32.18], [-2.02, 1.55, 31.89], [3.99, 2.94, 45.12], [-2.71, 5.17, 45.04], [2.75, 1.85, 44.66], [1.75, 2.45, 43.19], [4.18, 2.81, 42.77], [-2.48, 5.01, 42.48], [-3.41, 5.56, 41.02], [2.03, 2.28, 40.67], [-3.12, 7.21, 40.31], [3.51, 3.21, 38.87], [-3.15, 5.41, 38.51], [2.29, 2.12, 38.16], [-1.68, 6.34, 36.7], [3.76, 3.07, 36.39], [-2.89, 5.26, 36.0], [-3.85, 5.84, 34.63], [-1.44, 6.2, 34.07], [4.03, 2.9, 33.99], [-5.09, 4.77, 45.12], [3.34, 7.0, 45.04], [1.24, 8.25, 44.66], [0.24, 8.85, 43.19], [-4.9, 4.64, 42.77], [3.57, 6.84, 42.48], [2.64, 7.39, 41.02], [0.51, 8.68, 40.67], [-4.63, 4.47, 40.31], [-5.58, 5.04, 38.87], [2.9, 7.23, 38.51], [0.77, 8.52, 38.15], [-3.2, 3.6, 36.72], [-5.32, 4.88, 36.38], [3.15, 7.07, 36.02], [2.18, 7.64, 34.6], [-3.01, 3.46, 34.15], [-5.07, 4.73, 34.03], [-0.55, 3.85, 45.12], [0.32, 1.52, 45.04], [-1.79, 2.77, 44.66], [-2.79, 3.37, 43.19], [-0.36, 3.73, 42.77], [0.54, 1.35, 42.48], [-0.38, 1.91, 41.02], [-2.52, 3.2, 40.67], [-0.09, 3.56, 40.31], [-1.04, 4.12, 38.87], [-0.13, 1.74, 38.51], [-2.26, 3.03, 38.16], [1.35, 2.67, 36.73], [-0.79, 3.96, 36.39], [0.12, 1.57, 36.01], [-0.81, 2.14, 34.62], [1.57, 2.52, 34.19], [-0.5, 3.77, 34.03], [0.97, 6.6, 45.12], [1.83, 4.26, 45.04], [-0.28, 5.51, 44.66], [-1.28, 6.11, 43.19], [1.15, 6.47, 42.77], [2.06, 4.1, 42.48], [1.13, 4.65, 41.02], [-1.0, 5.94, 40.67], [1.42, 6.3, 40.31], [0.48, 6.87, 38.87], [1.39, 4.49, 38.52], [-0.74, 5.78, 38.15], [2.86, 5.42, 36.72], [0.73, 6.71, 36.38], [1.65, 4.32, 36.02], [0.68, 4.89, 34.65], [3.09, 5.3, 34.14], [1.0, 6.5, 34.04], [5.51, 5.68, 45.12], [-1.2, 7.91, 45.04], [4.26, 4.6, 44.66], [3.26, 5.2, 43.19], [5.7, 5.55, 42.77], [-0.97, 7.75, 42.48], [5.67, 3.73, 41.02], [3.54, 5.02, 40.67], [5.97, 5.38, 40.31], [5.02, 5.95, 38.87], [-1.64, 8.15, 38.51], [3.8, 4.86, 38.16], [7.4, 4.51, 36.7], [5.27, 5.79, 36.37], [-1.38, 8.0, 35.97], [5.23, 4.01, 34.57], [0.09, 8.88, 34.03], [5.54, 5.66, 33.96]], "relaxed_positions_A": [[-0.95, 7.39, 6.72], [4.73, 4.54, 6.93], [-0.95, 6.83, 9.19], [-2.84, 5.12, 9.4], [6.62, 4.04, 12.23], [-2.84, 6.91, 12.5], [-0.95, 4.62, 14.73], [-2.84, 6.33, 15.0], [-0.95, 7.39, 17.68], [4.73, 4.52, 17.95], [-0.95, 6.81, 20.18], [-2.84, 5.1, 20.45], [6.62, 4.04, 23.14], [-2.84, 6.91, 23.4], [-0.95, 4.62, 25.63], [-2.84, 6.33, 25.9], [-1.07, 7.65, 28.66], [4.64, 4.71, 28.83], [-0.8, 7.72, 31.36], [-4.94, 5.03, 32.0], [2.83, 2.82, 6.72], [0.94, 4.54, 6.93], [2.84, 2.26, 9.19], [-6.63, 5.12, 9.4], [2.84, 4.04, 12.23], [0.95, 2.34, 12.5], [-4.73, 4.62, 14.73], [0.95, 1.75, 15.0], [2.84, 2.82, 17.68], [0.95, 4.52, 17.95], [2.84, 2.23, 20.18], [-6.62, 5.1, 20.45], [2.84, 4.04, 23.14], [0.95, 2.34, 23.4], [-4.73, 4.62, 25.63], [0.95, 1.75, 25.9], [2.84, 3.24, 28.01], [0.96, 4.56, 28.93], [3.16, 3.29, 32.23], [0.35, 0.83, 31.0], [2.83, 7.39, 6.72], [-6.63, 4.54, 6.93], [2.84, 6.83, 9.19], [0.94, 5.12, 9.4], [-4.73, 4.04, 12.23], [0.95, 6.91, 12.5], [2.84, 4.62, 14.73], [0.95, 6.33, 15.0], [2.84, 7.39, 17.68], [-6.62, 4.52, 17.95], [2.84, 6.81, 20.18], [0.95, 5.1, 20.45], [-4.73, 4.04, 23.14], [0.95, 6.91, 23.4], [2.84, 4.62, 25.63], [0.95, 6.33, 25.9], [-4.57, 3.1, 28.61], [-6.63, 4.76, 28.7], [3.07, 7.2, 31.16], [0.95, 6.02, 31.92], [-0.95, 2.82, 6.72], [-2.84, 4.54, 6.93], [-0.95, 2.26, 9.19], [4.73, 5.12, 9.4], [-0.95, 4.04, 12.23], [-2.84, 2.34, 12.5], [6.62, 4.62, 14.73], [-2.84, 1.75, 15.0], [-0.95, 2.82, 17.68], [-2.84, 4.52, 17.95], [-0.95, 2.23, 20.18], [4.73, 5.1, 20.45], [-0.95, 4.04, 23.14], [-2.84, 2.34, 23.4], [6.62, 4.62, 25.63], [-2.84, 1.75, 25.9], [-0.96, 3.29, 28.05], [-2.75, 4.77, 28.89], [-1.26, 4.11, 32.19], [-2.12, 1.53, 31.89], [4.04, 2.91, 45.16], [-2.67, 5.15, 45.07], [2.79, 1.83, 44.69], [1.79, 2.43, 43.22], [4.22, 2.79, 42.8], [-2.44, 4.98, 42.52], [-3.37, 5.54, 41.05], [2.07, 2.26, 40.7], [-3.08, 7.19, 40.35], [3.55, 3.18, 38.9], [-3.12, 5.39, 38.53], [2.32, 2.09, 38.2], [-1.66, 6.32, 36.75], [3.78, 3.05, 36.42], [-2.87, 5.23, 36.03], [-3.85, 5.83, 34.7], [-1.42, 6.17, 34.12], [4.04, 2.87, 34.03], [-5.05, 4.74, 45.16], [3.39, 6.98, 45.07], [1.28, 8.23, 44.69], [0.28, 8.83, 43.22], [-4.86, 4.62, 42.8], [3.62, 6.81, 42.52], [2.69, 7.37, 41.05], [0.56, 8.66, 40.7], [-4.59, 4.45, 40.35], [-5.54, 5.01, 38.9], [2.93, 7.21, 38.54], [0.8, 8.49, 38.19], [-3.17, 3.57, 36.75], [-5.31, 4.86, 36.4], [3.18, 7.06, 36.03], [2.21, 7.63, 34.64], [-2.97, 3.46, 34.19], [-5.05, 4.72, 34.04], [-0.5, 3.83, 45.16], [0.36, 1.49, 45.07], [-1.75, 2.74, 44.69], [-2.75, 3.34, 43.22], [-0.32, 3.7, 42.8], [0.59, 1.33, 42.52], [-0.34, 1.88, 41.05], [-2.47, 3.17, 40.7], [-0.05, 3.53, 40.35], [-0.99, 4.1, 38.9], [-0.09, 1.72, 38.54], [-2.22, 3.01, 38.19], [1.37, 2.65, 36.76], [-0.78, 3.95, 36.42], [0.14, 1.55, 36.03], [-0.81, 2.13, 34.66], [1.59, 2.51, 34.23], [-0.49, 3.76, 34.05], [1.01, 6.57, 45.16], [1.87, 4.23, 45.07], [-0.24, 5.49, 44.69], [-1.24, 6.09, 43.22], [1.2, 6.44, 42.8], [2.1, 4.07, 42.52], [1.17, 4.62, 41.05], [-0.96, 5.91, 40.7], [1.47, 6.27, 40.35], [0.52, 6.84, 38.9], [1.42, 4.47, 38.54], [-0.71, 5.76, 38.19], [2.88, 5.4, 36.75], [0.74, 6.69, 36.4], [1.67, 4.3, 36.05], [0.69, 4.88, 34.7], [3.11, 5.25, 34.16], [1.01, 6.49, 34.03], [5.55, 5.66, 45.16], [-1.16, 7.89, 45.07], [4.31, 4.57, 44.69], [3.31, 5.17, 43.22], [5.74, 5.53, 42.8], [-0.93, 7.73, 42.52], [5.72, 3.71, 41.05], [3.58, 5.0, 40.7], [6.01, 5.36, 40.35], [5.06, 5.93, 38.9], [-1.61, 8.12, 38.53], [3.84, 4.84, 38.19], [7.42, 4.48, 36.74], [5.29, 5.78, 36.39], [-1.36, 7.98, 36.01], [5.23, 3.99, 34.63], [0.08, 8.87, 34.07], [5.54, 5.63, 34.0]], "largest_force_eV_per_A": 0.053}, "notes_on_the_results": {"warnings": ["The joined cell has rearranged, moving an atom of Ge in GeSe by 2.2 Å, and another search could end elsewhere.", "The crystals have begun to react or mix, and the values include that. These atoms have lost at least half of their shortest bonds to their own crystal, and are bonded to the other: 1 Se of GeSe (from Ge to B).", "The calculated cell of GeSe differs in shape from its measured one by over 5%, so the fit and the strains may not be the real crystal's."]}, "run_times": ["structure search with the learned potential PET-MAD and D3 (170 atoms): 254 s on 16 vCPUs (AMD EPYC).", "r²SCAN+rVV10 potentials and edges of a bulk crystal in our DFT code (8 atoms): 7 s on 16 vCPUs (AMD EPYC).", "HSE06 band edges of a bulk crystal in our DFT code (8 atoms): 10 s on 16 vCPUs (AMD EPYC).", "r²SCAN+rVV10 relaxation of a slab in our DFT code, 3 runs (80 to 170 atoms): 60 to 481 s each on 16 vCPUs (AMD EPYC, Intel Xeon).", "r²SCAN+rVV10 single point of a slab in our DFT code, 3 runs (80 to 170 atoms): 57 to 610 s each on 16 vCPUs (AMD EPYC, Intel Xeon)."]}